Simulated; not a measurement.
{"formula": "Cs2ZrO3", "space_group": "Cmcm", "property": "quasiparticle band gap", "method": {"name": "G₀W₀ from r²SCAN, without phonons or spin–orbit coupling, but for the values that name the coupling", "program": "dft", "known_error": "In our tests on 47 oxides of early transition metals, G₀W₀ from r²SCAN was nearly always too wide: by 0.3 eV on average against ten band gaps, and by 1.2 against 37 edges of absorption. With Ti, V or Cr that is probably partly because our basis is incomplete."}, "notes": ["For the gap with spin–orbit coupling, each band edge is moved as the coupling moves it in r²SCAN.", "Excitons absorb light below this gap: by some tens of meV in a covalent semiconductor, by up to several tenths of an eV in an oxide, and by 1 to 4 eV where molecular ions or separate groups, such as NO₂⁻ or VO₄³⁻, hold them.", "The DFT code gives the quasiparticle levels, and our own scripts extrapolate them in plane waves and k-points and interpolate them onto a denser mesh of k-points.", "Coordinates of k are in the reciprocal axes of the conventional cell."], "caution": "Some of these results are doubtful; see the notes after them.", "values": {"band_gap_eV": 6.16, "gap_type": "indirect, but nearly direct", "valence_top_at": "zone-boundary point k = (1, 0, 0)", "conduction_bottom_at": "Γ", "least_direct_gap_eV": 6.19, "least_direct_gap_at": "zone-boundary point k = (1, 0, 0)", "numerical_error_eV": 0.11, "quasiparticle_weight_at_valence_top": 0.76, "quasiparticle_weight_at_conduction_bottom": 0.85, "gap_between_the_same_states_in_r²SCAN_eV": 4.71, "gap_between_the_same_states_with_bare_exchange_eV": 13.4, "band_gap_with_spin_orbit_eV": 6.15, "least_direct_gap_with_spin_orbit_eV": 6.18}, "structure": {"cell": {"a": 11.35, "b": 7.73, "c": 5.954}, "sites": [["Cs", "8g", 0.1632, 0.1459, 0.25], ["Zr", "4c", 0, 0.5833, 0.25], ["O", "4c", 0, 0.8313, 0.25], ["O", "8e", 0.3824, 0, 0]], "relaxed_in": "r²SCAN", "starting_structure": "a calculated one from the Materials Project"}, "ground_state": {"method": "r²SCAN", "program": "dft", "energy_above_hull_meV_per_atom": 0, "band_gap_eV": 4.44, "magnetic_order": "none"}, "notes_on_the_results": {"notes": ["Other k-points, in another valley or along a flat band, lie so near an edge in energy that whether the gap is direct is too close to tell. Taken at face value, the valence band is 0.02 eV lower at a point near k = (0.5, 0, 0) than at the zone-boundary point k = (1, 0, 0), and the conduction band is 0.03 eV higher at the zone-boundary point k = (1, 0, 0) than at Γ.", "In r²SCAN the conduction-band bottom is at the zone-boundary point k = (1, 0, 0), where G₀W₀'s band is too near its own bottom to tell which is lower.", "In r²SCAN, G₀W₀'s two edge states lie 0.27 eV farther apart than r²SCAN's own band edges.", "On 32 k-points, with the screening and the empty bands cut off at 100 eV, G₀W₀'s gap is an unconverged 5.54 eV. Extrapolating the mesh, from 8 and 32 points, changes that by −0.01 eV. Extrapolating the basis, by runs with harder PAW files and cutoffs of up to 260 eV on a coarser mesh, and by a remainder that is fitted to higher cutoffs in small cells, changes it by +0.62 eV. The numerical error is about ±0.11 eV, mostly from the basis.", "Spin–orbit coupling changes r²SCAN's gap by under 0.02 eV."]}, "run_times": {"this_property": ["G₀W₀@r²SCAN quasiparticle energies with their ground state, 4 runs (12 atoms): from 10 s (2 k-points, 641 bands, 100 eV screening cutoff) to 84 s (2 k-points, 1,305 bands, 165 eV screening cutoff) on 4 vCPUs, summing to 2.5 min.", "G₀W₀@r²SCAN quasiparticle energies with their ground state, 2 runs (12 atoms): 24 s (32 k-points, 641 bands, 100 eV screening cutoff) and 39 s (2 k-points, 2,534 bands, 260 eV screening cutoff) on 16 vCPUs.", "r²SCAN single point with band energies (12 atoms, 36 k-points, bands at 4 k-points): 10 s on 4 vCPUs (Intel Xeon).", "r²SCAN+SOC single point with band energies (12 atoms, 36 k-points, with a search for the band edges over many further k-points): 9 s on 16 vCPUs (AMD EPYC).", "Together these used 30 vCPU-minutes."]}}